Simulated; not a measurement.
{"formula": "SrSi2B2O8", "space_group": "Pnma", "property": "lattice thermal conductivity", "of": {"temperature_K": 300}, "method": {"name": "the phonons' Boltzmann equation with three-phonon, four-phonon and isotope scattering, and wave-like tunnelling between branches, on forces from r²SCAN", "program": "The DFT code, phono3py 4.13 and FourPhonon 1.3, with our own scripts for the force constants", "known_error": "In our test of r²SCAN near 300 K on 44 crystals that are bonded in three dimensions, it lay typically 13% above single crystals' measured values and 50% above polycrystals', and one in ten was off by a factor of 2."}, "notes": ["The conductivity is a mean over directions, for the perfect lattice as it is at 0 K, whether or not that survives to this temperature.", "The force constants were fitted to the forces in 36 randomly displaced supercells, with Born charges found by perturbation theory with r²SCAN.", "The strongest bonds set the cubic forces' share, which says little of a loosely held atom.", "The carriers' medians are weighted by the heat that each mode carries, and that of the free path needn't be the product of the other two. These medians follow whichever modes still carry the heat, so more scattering can raise them.", "Branches are counted from the lowest at each wavevector.", "The phonons' mesh has 75 wavevectors, and a listed mode's share of the heat is that of all its equivalent wavevectors together. The modes nearest Γ also stand for the longer waves that the mesh misses, so their shares, and those of the lowest frequencies, depend on the mesh.", "Tunnelling between branches is in the conductivity, and is left out of the shares of the heat and of the medians.", "The grains' walls are taken to scatter every phonon. The values by axis within one grain have the bulk crystal's tunnelling.", "An element's sites are numbered in the order in which the structure lists them.", "Wavevectors q are in the reciprocal axes of the conventional cell.", "The remaining notes are on the crystal's structure and ground state.", "The gap in r²SCAN is typically 20 to 30% too narrow, by our tests."], "values": {"conductivity_W_per_m_K": 5.4, "conductivity_by_axis_W_per_m_K": {"a": 5.3, "b": 5.8, "c": 5.1}, "isotopically_pure_conductivity_W_per_m_K": 5.5, "conductivity_in_100_nm_grains_W_per_m_K": 3.8, "conductivity_by_axis_within_one_100_nm_grain_W_per_m_K": {"a": 3.4, "b": 4.4, "c": 3.7}, "frequency_below_which_heat_is_carried_in_100_nm_grains_cm-1": {"50%": 87, "90%": 384}, "percent_of_heat_by_the_lowest_three_branches_in_100_nm_grains": 51, "lattice_thermal_diffusivity_mm2_per_s": 2.5, "isochoric_heat_capacity_MJ_per_m3_K": 2.14, "heat_carriers": {"median_free_path_nm": 37, "median_speed_km_per_s": 3.7, "median_lifetime_ps": 9.3, "percent_of_heat_capacity_that_carries_half_the_heat": 0.83}, "frequency_below_which_heat_is_carried_cm-1": {"50%": 69, "90%": 312}, "percent_of_heat_by_frequency_cm-1": {"0 to 50": 23, "50 to 100": 44, "100 to 150": 11, "150 to 200": 5, "200 to 250": 4, "250 to 300": 3, "300 to 350": 2, "350 to 400": 2, "400 to 450": 1, "over 450": 5}, "percent_of_heat_by_branch": {"1": 32, "2": 26, "3": 8, "4": 1, "5": 1, "6": 1, "7 to 156": 33}, "modes_that_carry_the_most_heat": [{"branch": 1, "at": "q = (1/5, 0, 0)", "equivalent_wavevectors": 2, "frequency_cm-1": 36, "speed_km_per_s": 4.3, "lifetime_ps": 64, "percent_of_heat": 6.7}, {"branch": 2, "at": "q = (1/5, 0, 0)", "equivalent_wavevectors": 2, "frequency_cm-1": 37, "speed_km_per_s": 4.3, "lifetime_ps": 47, "percent_of_heat": 5.0}, {"branch": 1, "at": "q = (0, 1/5, 0)", "equivalent_wavevectors": 2, "frequency_cm-1": 35, "speed_km_per_s": 3.8, "lifetime_ps": 48, "percent_of_heat": 4.3}, {"branch": 1, "at": "q = (0, 0, 1/3)", "equivalent_wavevectors": 2, "frequency_cm-1": 54, "speed_km_per_s": 3.9, "lifetime_ps": 26, "percent_of_heat": 3.8}, {"branch": 1, "at": "q = (0, 1/5, 1/3)", "equivalent_wavevectors": 4, "frequency_cm-1": 64, "speed_km_per_s": 3.7, "lifetime_ps": 18, "percent_of_heat": 3.6}, {"branch": 2, "at": "q = (1/5, 0, 1/3)", "equivalent_wavevectors": 4, "frequency_cm-1": 65, "speed_km_per_s": 4.0, "lifetime_ps": 14, "percent_of_heat": 3.4}, {"branch": 1, "at": "q = (1/5, 1/5, 1/3)", "equivalent_wavevectors": 8, "frequency_cm-1": 69, "speed_km_per_s": 3.7, "lifetime_ps": 10, "percent_of_heat": 3.4}, {"branch": 2, "at": "q = (0, 1/5, 0)", "equivalent_wavevectors": 2, "frequency_cm-1": 39, "speed_km_per_s": 4.6, "lifetime_ps": 24, "percent_of_heat": 3.1}], "heat_capacity_weighted_anharmonic_linewidth_percent_of_frequency": 1.3, "cubic_forces_at_classical_thermal_displacements_percent_of_harmonic": 12, "four_phonon_percent_of_heat_carrying_phonons_scattering": 10, "tunnelling_percent_of_conductivity": 11}, "structure": {"cell": {"a": 8.154, "b": 7.93, "c": 8.94}, "sites": [["Sr", "4c", 0.1127, 0.25, 0.0786], ["Si", "8d", 0.0611, 0.059, 0.6914], ["B", "8d", 0.235, 0.0819, 0.4158], ["O", "4c", 0.3048, 0.25, 0.4124], ["O", "4c", 0.4924, 0.25, 0.8268], ["O", "8d", 0.0895, 0.0726, 0.3213], ["O", "8d", 0.1344, 0.0359, 0.8594], ["O", "8d", 0.2007, 0.0176, 0.568]], "relaxed_in": "r²SCAN", "starting_structure": "a measured one from the Crystallography Open Database"}, "ground_state": {"method": "r²SCAN", "program": "dft", "energy_above_hull_meV_per_atom": 0, "magnetic_order": "none"}, "notes_on_the_results": {"notes": ["The conductivity would be 14% higher without four-phonon scattering, and unchanged in the relaxation-time approximation.", "Our own correction for the longest sound waves, which phono3py's mesh samples poorly, gives 17% of the conductivity.", "Tunnelling isn't calculated again for the mean values without four-phonon scattering, with one isotope of each element and in grains, but is held at 0.62 W/(m K).", "By the fitted force constants, the lowest optical mode at Γ is 87 cm⁻¹, with 55% of its kinetic energy on O (26% on O5 and 15% on O1) and 41% on Sr; and the lowest mode of the waves that double the cell, at q = (0, 1/2, 0), is 73 cm⁻¹, moving the atoms mostly along a, with 44% of its kinetic energy on O (16% on O4 and 11% on O3), 37% on Sr and 13% on Si.", "A separate calculation of its harmonic spectrum, by frozen waves, found no imaginary mode at its own wavevectors."]}, "run_times": {"this_property": ["Drawing of randomly displaced supercells: 4 s on 4 vCPUs (AMD EPYC).", "r²SCAN single point, 40 runs: from 11 s (156 atoms, 2 k-points) to 68 s (260 atoms, 4 k-points) on 16 vCPUs (AMD EPYC), summing to 18 min.", "r²SCAN DFPT permittivity and Born charges with their ground state (52 atoms, 3×3×3 k-mesh, further k-points of its own for the field's response): 39 s on 16 vCPUs (AMD EPYC).", "phono3py and FourPhonon, phonon Boltzmann transport with three-phonon scattering and randomly sampled four-phonon processes, after a fit of force constants to given forces (52 atoms, 75 three-phonon q-points): 9.5 min on 16 vCPUs (Intel Xeon).", "Together these used 7.6 vCPU-hours."]}}